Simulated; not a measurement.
{"formula": "ZnTe", "space_group": "R-3m", "property": "effective masses", "method": {"name": "r²SCAN+rVV10 without spin–orbit coupling or phonons, as the bare bands' conductivity masses, averaged over each edge's carriers at 300 K", "program": "The DFT code and BoltzTraP2 26.3.1", "known_error": "In our tests against HSE06 with spin–orbit coupling, r²SCAN's mean masses were 8% off for the electrons of 12 semiconductors and 13% off for the holes of nine, which were mostly too light."}, "notes": ["A carrier's mass is the harmonic mean over directions.", "The distance to the next band is the least at one k-point, among the states within 0.1 eV of the edge.", "Spin–orbit coupling on its heavy atoms can change the masses markedly.", "Values are capped at 50 mₑ. A heavier mass is only rough, and the interpolation's noise can make it far too light.", "Coordinates of k are in the reciprocal axes of the conventional cell.", "The remaining notes are on the crystal's structure and ground state.", "The gap in r²SCAN+rVV10 is typically 20 to 30% too narrow, by our tests.", "With spin–orbit coupling a gap in r²SCAN+rVV10 is usually too narrow, so it needn't be nearer the real one than the gap without."], "caution": "Some of these results are doubtful; see the notes after them.", "structure": {"cell": {"a": 4.277, "c": 21.148}, "sites": [["Zn", "6c", 0, 0, 0.1233], ["Te", "6c", 0, 0, 0.2548]], "relaxed_in": "r²SCAN+rVV10", "starting_structure": "a calculated one from the Alexandria database"}, "values": {"electron_mass_mₑ": 0.17, "electron_masses_by_direction_mₑ": {"in the ab plane": 0.11, "along c": "over 50"}, "electron_density_of_states_mass_mₑ": 0.7, "effective_density_of_conduction_states_at_300_K_per_cm3": 1.5e+19, "conduction_bottom_at": "Γ", "distance_to_the_next_conduction_band_eV": 1.06, "hole_mass_mₑ": 0.53, "hole_masses_by_direction_mₑ": {"in the ab plane": 0.95, "along c": 0.28}, "hole_density_of_states_mass_mₑ": 1.2, "effective_density_of_valence_states_at_300_K_per_cm3": 3.1e+19, "valence_top_at": "Γ", "distance_to_the_next_valence_band_eV": 0.0}, "measured": ["Measured on ZnTe (cubic (Td), F-43m): electron mass 0.12 m_e (single crystal).", "Measured on ZnTe (phase not stated): electron mass 0.122 m_e (3.5 K, cyclotron resonance).", "Measured on ZnTe (F-43m): electron mass 0.124 m_e (conduction band edge).", "Measured on ZnTe (cubic, F-43m): electron mass 0.122 m_e.", "Measured on ZnTe (phase not stated): hole mass 0.6 m_e (directional geometric average mass).", "Measured on ZnTe (F-43m): hole mass 0.65 m_e (298 K).", "Measured on ZnTe (zincblende, F-43m): hole mass 0.65 m_e.", "Measured on ZnTe (zincblende, F-43m): hole mass 0.6 m_e.", "Measured on ZnTe (phase not stated): hole mass 0.6 m_e (300 K, zincblende and wurtzite not distinguished).", "Measured on ZnTe (zincblende, F-43m): hole mass 0.68 m_e (300 K).", "Measured on ZnTe (zincblende, F-43m): hole mass 0.65 m_e (300 K)."], "ground_state": {"method": "r²SCAN+rVV10", "program": "dft", "energy_above_hull_meV_per_atom": 105, "magnetic_order": "none"}, "notes_on_the_results": {"notes": ["Electrons, whose edge lies at Γ: 0.11 mₑ in the ab plane and 170 along c, with a harmonic mean of 0.17. Their density-of-states mass, with all bands and valleys, is 0.70 mₑ. At the edge's own wavevector, the next band lies 1.38 eV higher. Among the states within 0.1 eV of the edge, that vertical distance falls to about 1.06 eV.", "With spin–orbit coupling the conduction bottom is at a point near k = (0, 0, 0.51), so the electrons' masses may differ from these.", "The remaining notes are on the crystal's structure and ground state.", "The crystal lies 105 meV per atom above another structure of this formula, a measured one (COD 1540181) in space group F-43m."]}, "run_times": {"this_property": ["r²SCAN+rVV10 single point with band energies, 7 runs (4 atoms, 108 k-points): from 4 s (bands at 1 k-point) to 11 s (bands at 320 k-points) on 4 vCPUs (AMD EPYC), summing to 59 s.", "BoltzTraP2, band interpolation and Boltzmann transport (4 atoms, 4 bands, 728 irreducible k-points): 38 s on 4 vCPUs (AMD EPYC).", "Together these used 6.5 vCPU-minutes."]}}